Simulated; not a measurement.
{"material": "amorphous Ga₀.₉Al₀.₁O₁.₅ on Si", "family": "amorphous insulators on silicon, germanium and other cubic channels", "design": {"channel": "Si", "host": "Ga", "guest": "Al", "share": 0.1, "nitrogen": 0}, "what": "one periodic stack of amorphous Ga₀.₉Al₀.₁O₁.₅ and Si(001), with two interfaces", "formula": "Al5Ga49O97Si88", "method": "A stack is periodic, with two abrupt interfaces on Si(001), and has no native oxide, interlayer, hydrogen or fixed charge. The insulator has just enough extra anions to take the electrons of the faces' cut bonds. The insulator was melted and quenched between the faces by the learned potential PET-MAD, with every mass set to 25 u, under restraints that keep the channel whole, its back bonds free of anions, the anions apart and the film unpolarised. Then r²SCAN relaxed it for up to about eight steps at one k-point, with the channel's inner planes held, and lined up the two sides by the potentials at their atoms. The insulator's edges are medians over 6 cells of the glass alone, which PET-MAD quenched and r²SCAN relaxed. They are from PBE0 with 1/ε∞ of exact exchange, in one snapshot of PET-MAD's zero-point and 300 K vibrations. The channel's edges are HSE06's at r²SCAN's lattice, with the valence edge raised as spin–orbit coupling raises r²SCAN's. The code is our DFT code, but for the channel's lattice and spin–orbit shift and the glass's ε∞, which are VASP's.", "check_against_measurements": {"summary": "This method failed its check, against internal photoemission from one group on 12 channels and photoemission from seven groups on silicon. Between channels, a change in the insulator's conduction edge over the channel's valence edge was 0.68 eV off (root mean square), where 0.5 was allowed and predicting no change gives 0.70. A change of insulator was 0.69 eV off for electrons, against 0.64, and 0.87 for holes, against 0.92. Without silica, both were about twice as far off as predicting no change. Against internal photoemission, the conduction edges of insulators other than silica lay 0.5 eV too low on silicon, on average, and 0.5 eV too high on germanium. Barriers for holes were 0.7 eV too high on average, and Al₂O₃'s and HfO₂'s on silicon 0.9 to 2.3 eV too high. Nine of the alloy channels weren't compared, SiGe among them. The channel's gap, which the barrier for electrons subtracts, is unchecked, as are the density, the permittivity and the bonds.", "properties": {}}, "caveats": ["The potential feels no long-range field, and it sets where the ions near the interface end up, and so the interface's dipole. Melting eight pairs again in r²SCAN moved their mean barriers by up to 0.7 eV, and the standard errors leave that out.", "A stack has a gap if r²SCAN gives it over 0.3 eV at its one k-point. The others are averaged in, and the mean is unsound if they are the majority.", "By our own rule, a cell is partly crystallised if its cations' strongest Bragg peak is over half a perfect crystal's. Glassy ones have 0.15 to 0.4 of it, and some lie between.", "The hybrid's gaps of these glasses can miss those of real films by about 2 eV either way. Silica's is 9.9 eV against a measured 8.9 (Afanas'ev and Stesmans, 2000)."], "this_stack": {"electron_barrier_ev": null, "hole_barrier_ev": null, "r2scan_gap_at_one_k_point_ev": 0.012}, "mean_of_all_stacks": {"electron_barrier_ev": null, "hole_barrier_ev": null, "percent_with_a_gap": 0.0}, "partly_crystallised": false, "strongest_bragg_peak_of_the_cations": 0.25, "mean_atom_of_the_channel_faces": {"bonds_to_insulator_anions": 2.0, "bonds_to_insulator_cations": 0.0, "bonds_along_the_face": 0.0, "share_with_under_four_bonds": 0.0}, "largest_force_left_ev_angstrom": 0.072, "quench_ps": 14.7, "structure_from_learned_potential": {"lattice_angstrom": [[10.88, 0.0, 0.0], [0.0, 10.88, 0.0], [0.0, 0.0, 32.488]], "sites_fractional": [["Si", 0.9638, 0.9743, 0.4249], ["Si", 0.2538, 0.2643, 0.4168], ["Si", 0.016, 0.5188, 0.4186], ["Si", 0.2186, 0.7284, 0.4221], ["Si", 0.5099, 0.017, 0.4191], ["Si", 0.7219, 0.2181, 0.4191], ["Si", 0.4662, 0.4629, 0.4217], ["Si", 0.7693, 0.7559, 0.4219], ["Si", 0.1199, 0.377, 0.3754], ["Si", 0.3696, 0.1237, 0.3765], ["Si", 0.1162, 0.8749, 0.3807], ["Si", 0.369, 0.621, 0.381], ["Si", 0.6183, 0.3689, 0.3787], ["Si", 0.8692, 0.1172, 0.3785], ["Si", 0.6218, 0.8675, 0.3805], ["Si", 0.8748, 0.6247, 0.3763], ["Si", 0.9955, 0.2456, 0.3362], ["Si", 0.2441, 0.9963, 0.3365], ["Si", 0.9986, 0.751, 0.3351], ["Si", 0.249, 0.5007, 0.335], ["Si", 0.497, 0.2472, 0.3346], ["Si", 0.7453, 0.9927, 0.3359], ["Si", 0.4964, 0.7453, 0.3376], ["Si", 0.746, 0.4968, 0.3366], ["Si", 0.125, 0.125, 0.293], ["Si", 0.375, 0.375, 0.293], ["Si", 0.125, 0.625, 0.293], ["Si", 0.375, 0.875, 0.293], ["Si", 0.625, 0.125, 0.293], ["Si", 0.875, 0.375, 0.293], ["Si", 0.625, 0.625, 0.293], ["Si", 0.875, 0.875, 0.293], ["Si", 0.0, 0.0, 0.2512], ["Si", 0.25, 0.25, 0.2512], ["Si", 0.0, 0.5, 0.2512], ["Si", 0.25, 0.75, 0.2512], ["Si", 0.5, 0.0, 0.2512], ["Si", 0.75, 0.25, 0.2512], ["Si", 0.5, 0.5, 0.2512], ["Si", 0.75, 0.75, 0.2512], ["Si", 0.125, 0.375, 0.2093], ["Si", 0.375, 0.125, 0.2093], ["Si", 0.125, 0.875, 0.2093], ["Si", 0.375, 0.625, 0.2093], ["Si", 0.625, 0.375, 0.2093], ["Si", 0.875, 0.125, 0.2093], ["Si", 0.625, 0.875, 0.2093], ["Si", 0.875, 0.625, 0.2093], ["Si", 0.0, 0.25, 0.1674], ["Si", 0.25, 0.0, 0.1674], ["Si", 0.0, 0.75, 0.1674], ["Si", 0.25, 0.5, 0.1674], ["Si", 0.5, 0.25, 0.1674], ["Si", 0.75, 0.0, 0.1674], ["Si", 0.5, 0.75, 0.1674], ["Si", 0.75, 0.5, 0.1674], ["Si", 0.125, 0.125, 0.1256], ["Si", 0.375, 0.375, 0.1256], ["Si", 0.125, 0.625, 0.1256], ["Si", 0.375, 0.875, 0.1256], ["Si", 0.625, 0.125, 0.1256], ["Si", 0.875, 0.375, 0.1256], ["Si", 0.625, 0.625, 0.1256], ["Si", 0.875, 0.875, 0.1256], ["Si", 0.0069, 0.9951, 0.0823], ["Si", 0.2544, 0.2453, 0.0826], ["Si", 0.0061, 0.4937, 0.0841], ["Si", 0.2588, 0.7467, 0.0827], ["Si", 0.5016, 0.9984, 0.0838], ["Si", 0.7572, 0.2444, 0.0856], ["Si", 0.5046, 0.4987, 0.0822], ["Si", 0.7538, 0.7464, 0.0824], ["Si", 0.13, 0.368, 0.0409], ["Si", 0.3839, 0.1252, 0.0398], ["Si", 0.1439, 0.8793, 0.0398], ["Si", 0.3826, 0.6218, 0.0382], ["Si", 0.6428, 0.3739, 0.0442], ["Si", 0.8787, 0.1208, 0.0426], ["Si", 0.6296, 0.8768, 0.0421], ["Si", 0.886, 0.6196, 0.0421], ["Si", 0.9892, 0.2548, 0.9996], ["Si", 0.2885, 0.9864, 0.9921], ["Si", 0.0402, 0.7234, 0.0047], ["Si", 0.2367, 0.5079, 0.9978], ["Si", 0.5376, 0.2342, 0.0035], ["Si", 0.7349, 0.0204, 0.9998], ["Si", 0.4911, 0.7738, 0.9985], ["Si", 0.7898, 0.4683, 0.0], ["O", 0.6789, 0.0797, 0.8115], ["O", 0.2096, 0.4487, 0.6355], ["Ga", 0.6783, 0.4416, 0.8643], ["Ga", 0.7107, 0.3771, 0.5712], ["Ga", 0.2124, 0.2664, 0.6296], ["O", 0.7849, 0.2516, 0.462], ["O", 0.7468, 0.4468, 0.519], ["Al", 0.3848, 0.9318, 0.7189], ["O", 0.915, 0.85, 0.6975], ["Ga", 0.0457, 0.9818, 0.608], ["Ga", 0.999, 0.6927, 0.7869], ["O", 0.5749, 0.2251, 0.6584], ["O", 0.3149, 0.7372, 0.6126], ["O", 0.7326, 0.6803, 0.4624], ["Ga", 0.1065, 0.1027, 0.9166], ["O", 0.1344, 0.6152, 0.9895], ["O", 0.0928, 0.7802, 0.8428], ["O", 0.3684, 0.7339, 0.8694], ["O", 0.9261, 0.2635, 0.8179], ["Ga", 0.6329, 0.9766, 0.7675], ["O", 0.2188, 0.9893, 0.61], ["Al", 0.6693, 0.9888, 0.8596], ["Ga", 0.3347, 0.0339, 0.5679], ["Ga", 0.2887, 0.8713, 0.6434], ["O", 0.3775, 0.241, 0.8925], ["O", 0.4883, 0.3079, 0.9646], ["Ga", 0.9764, 0.7085, 0.5719], ["O", 0.2993, 0.9871, 0.8576], ["Ga", 0.0074, 0.7325, 0.6661], ["O", 0.4448, 0.9108, 0.6656], ["O", 0.2338, 0.2712, 0.6881], ["O", 0.3892, 0.2067, 0.8096], ["O", 0.9973, 0.3755, 0.6955], ["Ga", 0.9038, 0.8792, 0.9309], ["O", 0.0334, 0.9524, 0.8998], ["O", 0.4489, 0.9709, 0.4612], ["O", 0.7338, 0.4661, 0.6766], ["Ga", 0.9305, 0.2207, 0.5753], ["O", 0.5132, 0.0585, 0.5789], ["O", 0.8195, 0.7462, 0.9073], ["O", 0.3321, 0.1976, 0.5998], ["Ga", 0.8694, 0.4769, 0.7117], ["O", 0.2388, 0.056, 0.5192], ["Ga", 0.0846, 0.2466, 0.7183], ["O", 0.6305, 0.124, 0.9884], ["O", 0.0711, 0.5729, 0.5861], ["O", 0.689, 0.728, 0.6707], ["Ga", 0.6304, 0.4024, 0.77], ["O", 0.8319, 0.0229, 0.8653], ["O", 0.9906, 0.7922, 0.5256], ["Ga", 0.4351, 0.7292, 0.5648], ["O", 0.2523, 0.7901, 0.4657], ["O", 0.0538, 0.0186, 0.8046], ["Ga", 0.7965, 0.1818, 0.8421], ["O", 0.5773, 0.6797, 0.5293], ["O", 0.7298, 0.2896, 0.8776], ["Ga", 0.1203, 0.9621, 0.7516], ["Ga", 0.368, 0.0483, 0.8059], ["Ga", 0.5283, 0.6804, 0.7539], ["O", 0.4884, 0.9279, 0.8015], ["O", 0.1275, 0.197, 0.8717], ["O", 0.157, 0.6611, 0.6749], ["O", 0.816, 0.5283, 0.8385], ["O", 0.2796, 0.4489, 0.9546], ["Ga", 0.69, 0.0401, 0.5808], ["Ga", 0.8748, 0.3594, 0.4908], ["O", 0.789, 0.9678, 0.9574], ["O", 0.6628, 0.83, 0.85], ["Ga", 0.598, 0.8617, 0.6459], ["O", 0.0296, 0.0838, 0.7232], ["O", 0.5661, 0.5261, 0.7365], ["Ga", 0.7838, 0.7557, 0.7182], ["O", 0.7341, 0.5208, 0.958], ["Ga", 0.7765, 0.6969, 0.853], ["Ga", 0.0805, 0.1847, 0.8191], ["Ga", 0.6875, 0.6589, 0.9323], ["O", 0.0488, 0.526, 0.7952], ["Ga", 0.6936, 0.7674, 0.5579], ["Ga", 0.6472, 0.5682, 0.4923], ["Ga", 0.4096, 0.5719, 0.8496], ["O", 0.643, 0.5209, 0.6017], ["O", 0.3593, 0.3612, 0.433], ["O", 0.3878, 0.8761, 0.9835], ["Al", 0.6121, 0.143, 0.7039], ["O", 0.9558, 0.077, 0.6423], ["O", 0.1196, 0.6197, 0.4324], ["Ga", 0.5831, 0.3985, 0.6869], ["O", 0.5678, 0.7877, 0.5967], ["Ga", 0.4821, 0.4747, 0.6016], ["Ga", 0.9182, 0.9386, 0.5209], ["Ga", 0.9739, 0.9179, 0.844], ["Ga", 0.5018, 0.804, 0.8393], ["O", 0.6578, 0.8057, 0.7526], ["Ga", 0.7527, 0.5992, 0.6357], ["O", 0.7465, 0.0579, 0.7192], ["O", 0.6158, 0.1177, 0.4308], ["O", 0.3697, 0.8728, 0.5433], ["O", 0.261, 0.5264, 0.7355], ["O", 0.8632, 0.8674, 0.4374], ["Ga", 0.0999, 0.145, 0.4984], ["O", 0.1364, 0.2852, 0.7736], ["O", 0.8138, 0.6863, 0.5869], ["O", 0.3711, 0.5608, 0.5713], ["O", 0.0456, 0.1774, 0.9618], ["O", 0.9994, 0.7954, 0.9649], ["O", 0.5922, 0.2857, 0.731], ["O", 0.5403, 0.333, 0.5764], ["O", 0.6408, 0.6021, 0.8802], ["Ga", 0.9079, 0.4296, 0.8049], ["O", 0.9558, 0.467, 0.4599], ["O", 0.5145, 0.0349, 0.7293], ["O", 0.3945, 0.7651, 0.7337], ["Al", 0.418, 0.3237, 0.8438], ["O", 0.8901, 0.3623, 0.9868], ["O", 0.2288, 0.8909, 0.6963], ["Ga", 0.8888, 0.0233, 0.6893], ["O", 0.9217, 0.5828, 0.6553], ["O", 0.989, 0.0516, 0.5594], ["O", 0.0261, 0.8142, 0.6162], ["O", 0.4521, 0.4506, 0.886], ["O", 0.8821, 0.7846, 0.8159], ["O", 0.2843, 0.0006, 0.7595], ["O", 0.5399, 0.0121, 0.8895], ["O", 0.9916, 0.0214, 0.4745], ["O", 0.9893, 0.2632, 0.521], ["Ga", 0.2326, 0.7139, 0.7217], ["O", 0.4416, 0.4523, 0.6597], ["Ga", 0.2334, 0.8335, 0.8613], ["Ga", 0.1992, 0.4448, 0.7822], ["O", 0.8668, 0.3853, 0.5944], ["Ga", 0.2849, 0.4419, 0.687], ["O", 0.2657, 0.0429, 0.9427], ["O", 0.5667, 0.3923, 0.8215], ["O", 0.5597, 0.7284, 0.9576], ["O", 0.1143, 0.7842, 0.7575], ["O", 0.7547, 0.9234, 0.5429], ["Ga", 0.32, 0.9195, 0.4908], ["Al", 0.3915, 0.3666, 0.9285], ["O", 0.7581, 0.1927, 0.5703], ["O", 0.1722, 0.2042, 0.4526], ["O", 0.7041, 0.9861, 0.6348], ["O", 0.061, 0.2815, 0.6091], ["Ga", 0.5006, 0.2009, 0.6088], ["O", 0.5214, 0.5015, 0.4654], ["O", 0.8017, 0.406, 0.7611], ["Ga", 0.3905, 0.0742, 0.8997], ["Ga", 0.0022, 0.4454, 0.6234], ["Ga", 0.2291, 0.5952, 0.6053], ["O", 0.3108, 0.45, 0.8244], ["O", 0.8881, 0.6354, 0.7395], ["O", 0.5007, 0.6561, 0.8097]]}, "structure_after_r2scan": {"lattice_angstrom": [[10.88, 0.0, 0.0], [0.0, 10.88, 0.0], [0.0, 0.0, 32.488]], "sites_fractional": [["Si", 0.9598, 0.9795, 0.4236], ["Si", 0.2483, 0.2695, 0.4176], ["Si", 0.014, 0.5251, 0.4192], ["Si", 0.2176, 0.7348, 0.4211], ["Si", 0.5079, 0.0239, 0.4192], ["Si", 0.7199, 0.2254, 0.4183], ["Si", 0.4627, 0.4673, 0.4212], ["Si", 0.7644, 0.761, 0.4211], ["Si", 0.1162, 0.3814, 0.3755], ["Si", 0.3655, 0.1278, 0.3769], ["Si", 0.114, 0.8797, 0.3802], ["Si", 0.3675, 0.6252, 0.3807], ["Si", 0.6152, 0.3738, 0.3782], ["Si", 0.8675, 0.123, 0.3779], ["Si", 0.6178, 0.8721, 0.3801], ["Si", 0.8717, 0.6276, 0.3764], ["Si", 0.9964, 0.2474, 0.3359], ["Si", 0.2448, 0.9979, 0.3363], ["Si", 0.9982, 0.7516, 0.3354], ["Si", 0.2489, 0.5016, 0.3354], ["Si", 0.4963, 0.2481, 0.335], ["Si", 0.7456, 0.9942, 0.3361], ["Si", 0.4965, 0.7464, 0.3371], ["Si", 0.7459, 0.4977, 0.3364], ["Si", 0.125, 0.125, 0.293], ["Si", 0.375, 0.375, 0.293], ["Si", 0.125, 0.625, 0.293], ["Si", 0.375, 0.875, 0.293], ["Si", 0.625, 0.125, 0.293], ["Si", 0.875, 0.375, 0.293], ["Si", 0.625, 0.625, 0.293], ["Si", 0.875, 0.875, 0.293], ["Si", 0.0, 0.0, 0.2512], ["Si", 0.25, 0.25, 0.2512], ["Si", 0.0, 0.5, 0.2512], ["Si", 0.25, 0.75, 0.2512], ["Si", 0.5, 0.0, 0.2512], ["Si", 0.75, 0.25, 0.2512], ["Si", 0.5, 0.5, 0.2512], ["Si", 0.75, 0.75, 0.2512], ["Si", 0.125, 0.375, 0.2093], ["Si", 0.375, 0.125, 0.2093], ["Si", 0.125, 0.875, 0.2093], ["Si", 0.375, 0.625, 0.2093], ["Si", 0.625, 0.375, 0.2093], ["Si", 0.875, 0.125, 0.2093], ["Si", 0.625, 0.875, 0.2093], ["Si", 0.875, 0.625, 0.2093], ["Si", 0.0, 0.25, 0.1674], ["Si", 0.25, 0.0, 0.1674], ["Si", 0.0, 0.75, 0.1674], ["Si", 0.25, 0.5, 0.1674], ["Si", 0.5, 0.25, 0.1674], ["Si", 0.75, 0.0, 0.1674], ["Si", 0.5, 0.75, 0.1674], ["Si", 0.75, 0.5, 0.1674], ["Si", 0.125, 0.125, 0.1256], ["Si", 0.375, 0.375, 0.1256], ["Si", 0.125, 0.625, 0.1256], ["Si", 0.375, 0.875, 0.1256], ["Si", 0.625, 0.125, 0.1256], ["Si", 0.875, 0.375, 0.1256], ["Si", 0.625, 0.625, 0.1256], ["Si", 0.875, 0.875, 0.1256], ["Si", 0.005, 0.9964, 0.0824], ["Si", 0.2535, 0.2462, 0.0825], ["Si", 0.0044, 0.4952, 0.0839], ["Si", 0.256, 0.749, 0.0823], ["Si", 0.5005, 0.9998, 0.0834], ["Si", 0.7544, 0.2469, 0.0853], ["Si", 0.504, 0.4994, 0.0822], ["Si", 0.7529, 0.7472, 0.0823], ["Si", 0.1277, 0.3679, 0.041], ["Si", 0.3832, 0.1285, 0.0387], ["Si", 0.1366, 0.8794, 0.0385], ["Si", 0.3811, 0.6237, 0.0385], ["Si", 0.6393, 0.3754, 0.0428], ["Si", 0.8773, 0.123, 0.0429], ["Si", 0.6281, 0.8775, 0.0416], ["Si", 0.8847, 0.6223, 0.041], ["Si", 0.9847, 0.2576, 0.9999], ["Si", 0.2825, 0.9879, 0.9935], ["Si", 0.0391, 0.7213, 0.0019], ["Si", 0.2365, 0.5071, 0.9997], ["Si", 0.5389, 0.2336, 0.0013], ["Si", 0.7361, 0.0212, 0.0004], ["Si", 0.4852, 0.7779, 0.9991], ["Si", 0.7881, 0.4708, 0.0001], ["O", 0.654, 0.0813, 0.8154], ["O", 0.1959, 0.4627, 0.6371], ["Ga", 0.6495, 0.447, 0.8654], ["Ga", 0.6985, 0.3933, 0.5718], ["Ga", 0.2005, 0.2825, 0.6286], ["O", 0.7815, 0.2659, 0.4606], ["O", 0.7378, 0.4599, 0.5195], ["Al", 0.3608, 0.9457, 0.7201], ["O", 0.8857, 0.8683, 0.6945], ["Ga", 0.0332, 0.9958, 0.6051], ["Ga", 0.9811, 0.7075, 0.7875], ["O", 0.5524, 0.2356, 0.6602], ["O", 0.2972, 0.7578, 0.612], ["O", 0.726, 0.6896, 0.4623], ["Ga", 0.0949, 0.1078, 0.9156], ["O", 0.1355, 0.6133, 0.9889], ["O", 0.072, 0.7942, 0.8354], ["O", 0.3243, 0.7476, 0.8745], ["O", 0.8964, 0.2743, 0.8195], ["Ga", 0.5917, 0.9795, 0.7739], ["O", 0.2048, 0.0072, 0.6084], ["Al", 0.6543, 0.9843, 0.8619], ["Ga", 0.3229, 0.0487, 0.5665], ["Ga", 0.2734, 0.8916, 0.643], ["O", 0.3664, 0.243, 0.8913], ["O", 0.4921, 0.3011, 0.9604], ["Ga", 0.96, 0.719, 0.5729], ["O", 0.2702, 0.9966, 0.8594], ["Ga", 0.985, 0.7515, 0.6662], ["O", 0.4283, 0.9303, 0.6663], ["O", 0.214, 0.282, 0.6874], ["O", 0.356, 0.218, 0.8083], ["O", 0.9739, 0.3923, 0.6903], ["Ga", 0.8999, 0.871, 0.9306], ["O", 0.0338, 0.9464, 0.8966], ["O", 0.4471, 0.9821, 0.4619], ["O", 0.7107, 0.4823, 0.6764], ["Ga", 0.9172, 0.2309, 0.5772], ["O", 0.5018, 0.0728, 0.5789], ["O", 0.7994, 0.7558, 0.9048], ["O", 0.3196, 0.2139, 0.5982], ["Ga", 0.8484, 0.4968, 0.7106], ["O", 0.2311, 0.0677, 0.5175], ["Ga", 0.0594, 0.2593, 0.7149], ["O", 0.6337, 0.1242, 0.9865], ["O", 0.053, 0.5858, 0.5893], ["O", 0.6657, 0.7443, 0.6713], ["Ga", 0.6125, 0.4188, 0.7707], ["O", 0.8151, 0.0268, 0.8667], ["O", 0.9733, 0.7981, 0.5254], ["Ga", 0.4189, 0.7419, 0.5657], ["O", 0.2531, 0.7992, 0.4642], ["O", 0.0187, 0.0315, 0.8001], ["Ga", 0.771, 0.189, 0.8448], ["O", 0.5632, 0.6931, 0.5287], ["O", 0.6976, 0.2937, 0.8794], ["Ga", 0.0911, 0.9767, 0.7467], ["Ga", 0.3286, 0.0589, 0.8072], ["Ga", 0.4985, 0.6953, 0.7596], ["O", 0.4483, 0.9359, 0.804], ["O", 0.101, 0.199, 0.8695], ["O", 0.1382, 0.6802, 0.672], ["O", 0.7822, 0.5337, 0.8357], ["O", 0.2794, 0.444, 0.9571], ["Ga", 0.6778, 0.0537, 0.5795], ["Ga", 0.8667, 0.3724, 0.4915], ["O", 0.7971, 0.9687, 0.9584], ["O", 0.6337, 0.8319, 0.8465], ["Ga", 0.5802, 0.8779, 0.6462], ["O", 0.0064, 0.0969, 0.7158], ["O", 0.5456, 0.5456, 0.7399], ["Ga", 0.7585, 0.7735, 0.7194], ["O", 0.7335, 0.525, 0.9578], ["Ga", 0.7474, 0.7016, 0.8517], ["Ga", 0.0502, 0.1947, 0.817], ["Ga", 0.6784, 0.6609, 0.9335], ["O", 0.0233, 0.5383, 0.7953], ["Ga", 0.6776, 0.7825, 0.5576], ["Ga", 0.6373, 0.5812, 0.4928], ["Ga", 0.3677, 0.5876, 0.8528], ["O", 0.6267, 0.5395, 0.6008], ["O", 0.3562, 0.3654, 0.4324], ["O", 0.3815, 0.8791, 0.9829], ["Al", 0.5883, 0.1571, 0.7071], ["O", 0.93, 0.0947, 0.6341], ["O", 0.1198, 0.6252, 0.4314], ["Ga", 0.5644, 0.4098, 0.6877], ["O", 0.5518, 0.8054, 0.5963], ["Ga", 0.467, 0.4885, 0.6023], ["Ga", 0.907, 0.9466, 0.5192], ["Ga", 0.9474, 0.9253, 0.8396], ["Ga", 0.4622, 0.8275, 0.8483], ["O", 0.6298, 0.8192, 0.7542], ["Ga", 0.7315, 0.6179, 0.6363], ["O", 0.7276, 0.0812, 0.7148], ["O", 0.6162, 0.1226, 0.43], ["O", 0.3595, 0.8865, 0.5428], ["O", 0.234, 0.5393, 0.7353], ["O", 0.8595, 0.8721, 0.4357], ["Ga", 0.0868, 0.1549, 0.4993], ["O", 0.1019, 0.2991, 0.7715], ["O", 0.7966, 0.7033, 0.5876], ["O", 0.3539, 0.5768, 0.574], ["O", 0.0356, 0.1806, 0.9607], ["O", 0.0031, 0.7757, 0.9577], ["O", 0.5675, 0.3019, 0.7325], ["O", 0.5297, 0.3468, 0.578], ["O", 0.6211, 0.6062, 0.8827], ["Ga", 0.8837, 0.4396, 0.804], ["O", 0.9542, 0.4773, 0.461], ["O", 0.4918, 0.0469, 0.7324], ["O", 0.3701, 0.7789, 0.7342], ["Al", 0.3932, 0.3343, 0.8423], ["O", 0.8875, 0.3653, 0.9858], ["O", 0.2095, 0.9085, 0.6947], ["Ga", 0.8524, 0.0386, 0.6803], ["O", 0.899, 0.602, 0.6563], ["O", 0.9842, 0.0619, 0.555], ["O", 0.0089, 0.8311, 0.6157], ["O", 0.4256, 0.4584, 0.8847], ["O", 0.8537, 0.7921, 0.8148], ["O", 0.2541, 0.0144, 0.7588], ["O", 0.5099, 0.9883, 0.8877], ["O", 0.9841, 0.0284, 0.473], ["O", 0.9765, 0.2742, 0.522], ["Ga", 0.2101, 0.7252, 0.7209], ["O", 0.4261, 0.4653, 0.6604], ["Ga", 0.1845, 0.8515, 0.8707], ["Ga", 0.172, 0.4556, 0.7821], ["O", 0.8511, 0.3958, 0.5968], ["Ga", 0.2706, 0.4499, 0.6885], ["O", 0.2533, 0.0445, 0.9436], ["O", 0.5445, 0.3963, 0.8211], ["O", 0.5509, 0.7342, 0.9571], ["O", 0.0822, 0.7982, 0.7518], ["O", 0.7429, 0.9367, 0.5418], ["Ga", 0.3145, 0.931, 0.4899], ["Al", 0.3866, 0.3661, 0.9284], ["O", 0.746, 0.2051, 0.569], ["O", 0.1627, 0.2148, 0.4535], ["O", 0.695, 0.9953, 0.6333], ["O", 0.0503, 0.2968, 0.6077], ["Ga", 0.4865, 0.214, 0.6093], ["O", 0.5173, 0.5088, 0.4646], ["O", 0.7833, 0.4173, 0.7588], ["Ga", 0.3715, 0.0764, 0.9001], ["Ga", 0.9843, 0.4549, 0.6273], ["Ga", 0.2097, 0.6144, 0.6097], ["O", 0.283, 0.4607, 0.8244], ["O", 0.8633, 0.652, 0.7392], ["O", 0.4595, 0.6772, 0.8149]]}, "definitions": "The barrier for holes is the channel's valence edge less the insulator's, and that for electrons is the insulator's conduction edge less the channel's. By our own rule, the glass's valence edge passes over one filled level for every 20 anions, which in oxides usually puts it 0.2 to 0.7 eV under the highest, and with nitrogen can put it further. Its conduction edge passes over up to as many empty levels that are spread over fewer than ten atoms.", "notes_on_the_results": {"why_null": "Most of this design's stacks have no gap, so charge can cross their interfaces and pin the line-up. The mean barriers are left null, as are those of each stack with no gap."}, "run_times": ["r²SCAN and HSE06 on the channel's crystal in our DFT code (8 atoms): 26 s on 16 vCPUs (Intel Xeon).", "melt, quench and vibrations of the glass with PET-MAD, 6 runs (125 atoms): 2,692 to 2,818 s each on 4 vCPUs (AMD EPYC).", "r²SCAN relaxation of the glass in our DFT code, 6 runs (125 atoms): 127 to 565 s each on 16 vCPUs (AMD EPYC, Intel Xeon).", "levels of the glass in our DFT code, once with HSE06 and twice with dielectric-dependent PBE0, 6 runs (125 atoms): 370 to 1,237 s each on 16 vCPUs (AMD EPYC, Intel Xeon).", "melt and quench of the insulator on the channel with PET-MAD, 10 runs (239 atoms): 941 to 1,585 s each on 16 vCPUs (AMD EPYC).", "r²SCAN relaxation of the stack in our DFT code, 10 runs (239 atoms): 124 to 286 s each on 16 vCPUs (AMD EPYC, Intel Xeon)."]}